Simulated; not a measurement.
{"formula": "K3FeSe3", "space_group": "P2_1/c", "property": "band gap and magnetic moments under pressure", "method": {"name": "r²SCAN+rVV10, from cells of slightly less and more volume with the shape and atoms relaxed, at 0 K", "program": "dft", "known_error": "In our tests of r²SCAN on nine mostly stiff crystals without moments, the gap's dE/d ln V was on average 1.0 eV from the measured one and its dE/dP 7 meV per GPa, though a soft crystal's error per GPa can be many times that, and those tests say nothing of a magnet's slopes."}, "notes": ["The remaining notes are on the crystal's structure and ground state.", "Without a U, the gap in r²SCAN+rVV10 of a compound with moments on an open d shell can be several times too narrow.", "r²SCAN+rVV10 can choose the wrong magnetic order, or give one to a crystal that really has none."], "caution": "Some of these results are doubtful; see the notes after them.", "structure": {"cell": {"a": 7.99, "b": 12.691, "c": 10.376, "beta": 127.42}, "sites": [["K", "4e", 0.1197, 0.1282, 0.4791], ["K", "4e", 0.149, 0.0786, 0.8948], ["K", "4e", 0.3771, 0.6871, 0.5833], ["Fe", "4e", 0.4377, 0.0581, 0.346], ["Se", "4e", 0.1413, 0.1723, 0.1874], ["Se", "4e", 0.3475, 0.6157, 0.8748], ["Se", "4e", 0.3725, 0.5531, 0.2615]], "relaxed_in": "r²SCAN+rVV10", "starting_structure": "a measured one from the Crystallography Open Database"}, "values": {"gap_slope_with_pressure_meV_per_GPa": -27.0, "gap_slope_with_log_volume_eV": 0.54, "least_direct_gap_slope_with_log_volume_eV": 0.48, "log_moment_slope_with_log_volume": 0.11, "hydrostatic_bulk_modulus_GPa": 19.8}, "ground_state": {"method": "r²SCAN+rVV10", "program": "dft", "energy_above_hull_meV_per_atom": 0, "band_gap_eV": 1.5, "magnetic_order": "antiferromagnetic"}, "notes_on_the_results": {"notes": ["With 2% less and more volume (steps of 0.02 in ln V), and the shape and atoms relaxed, in the same magnetic order, the pressure changes by +0.42 and −0.37 GPa, which is a bulk modulus of 19.8 GPa. Each 1% of volume changes a by 0.28%, b by 0.48% and c by 0.34%, and the angles too.", "The r²SCAN+rVV10 gap changes by −11 meV when squeezed and by +10 meV when stretched, so dE/d ln V is 0.54 eV and dE/dP is −27.0 meV per GPa.", "The least direct gap changes by −10 meV when squeezed and by +9 meV when stretched, so its dE/d ln V is 0.48 eV and its dE/dP is −24.2 meV per GPa.", "The integral of the spin density's size, which is 0.64 μB per atom, changes by −0.22% when squeezed and by +0.20% when stretched, so d ln m/d ln V is 0.11.", "A slope of under 1 eV in the volume is within the method's error, so even its sign is unsure."]}, "run_times": {"this_property": ["r²SCAN+rVV10 relaxation in a fixed cell, 9 runs (56 atoms, 36 k-points, spin-polarised): from 1.8 min to 7.0 min (both of those: 3 steps) on 16 vCPUs, summing to 30 min.", "r²SCAN+rVV10 single point with band energies, 3 runs (56 atoms, 36 k-points, spin-polarised): from 87 s to 3.7 min (both of those: bands at 19 k-points) on 16 vCPUs, summing to 7.9 min.", "Together these used 10 vCPU-hours."]}}